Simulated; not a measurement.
{"formula": "LaY2Mg3Ir3", "space_group": "Amm2", "property": "optical response and colour of a metal", "method": {"name": "r²SCAN", "program": "dft", "known_error": "In our tests on 21 metals, its reflectance near 633 nm missed the measured one by 4 percentage points in the median, but by 19 to 28 in copper, TiN and AuAl₂, and in an earlier test by 38 in VN."}, "notes": ["The spectrum is that of independent particles, without local fields or spin–orbit coupling. The free electrons' damping isn't calculated, but taken as 0.1 eV. The transitions between bands are smeared by 0.1 eV, and their lifetimes, which would smooth peaks and dips, are left out.", "A reflectance is a flat surface's at normal incidence, and the colour is that of its mirror reflection in daylight. They and ε are means over polarisations. The film is free-standing and has that mean ε, and the sunlight is AM1.5G. The sphere is far smaller than the wavelength, and a value for a range is a mean over photon energy.", "r²SCAN misplaces the f levels of La, so the transitions from or to them are unreliable.", "The lowest plasmon is taken as the first energy at which ε₁ rises through zero with an ε₂ under 2, or under 5 if that zero is sharp. The strongest peak of energy loss can lie far higher. Over 8 eV ε₁ often grazes zero, so the plasmon can be many eV wide, and another zero could have counted. Its energy hasn't been tested against measurement."], "structure": {"cell": {"a": 4.11, "b": 12.611, "c": 7.329}, "sites": [["La", "2a", 0, 0, 0], ["Y", "4d", 0, 0.205, 0.3797], ["Mg", "2b", 0.5, 0, 0.3465], ["Mg", "4e", 0.5, 0.1228, 0.7011], ["Ir", "2a", 0, 0, 0.5776], ["Ir", "4e", 0.5, 0.1698, 0.082]], "relaxed_in": "r²SCAN", "starting_structure": "a calculated one from the Open Quantum Materials Database"}, "values": {"unscreened_plasma_energy_of_free_electrons_eV": 2.91, "least_unscreened_plasma_energy_over_polarisations_eV": 2.73, "polarisation_of_plasmon_and_onset": "along a", "lowest_plasmon_eV": 12.07, "interband_onset_eV": null, "reflectance_percent": {"450 nm": 55, "550 nm": 54, "633 nm": 56, "650 nm": 57}, "permittivity_at_633_nm": {"ε1": -1.2, "ε2": 21}, "interband_ε2": {"0.5 eV": 48, "0.75 eV": 47, "1 eV": 44, "1.25 eV": 36, "1.5 eV": 28, "2 eV": 21, "3 eV": 15, "5 eV": 7.3}, "plasmonic_quality_−ε1/ε2_at_633_nm": 0.05, "colour_CIELAB": {"L*": 79, "a*": 0, "b*": 0, "C*": 0}, "sunlight_absorbed_by_an_opaque_piece_percent": 41, "daylight_through_a_10_nm_film_percent": 21, "width_of_hyperbolic_range_eV": 0.0, "absorption_of_a_small_sphere_in_water_um2_per_um3": {"400 to 700 nm": 15, "700 to 1350 nm": 4.4}, "mean_interband_ε2_from_800_to_2500_nm": 40}, "ground_state": {"method": "r²SCAN", "program": "dft", "energy_above_hull_meV_per_atom": 14, "magnetic_order": "none"}, "notes_on_the_results": {"notes": ["The free electrons' plasma energy is 2.91 eV (3.2 along a, 2.7 along b and 2.8 along c). The plasmon is given for light polarised along a, where the crystal conducts best. That polarisation's ε₁ first rises through zero at 0.71 eV, but with an ε₂ of 38 that is too damped to count as a plasmon. The lowest zero that is sharp, or has little loss, is the plasmon at 12.07 eV.", "For light polarised along a, the ε₂ of the transitions between bands is already over 1 at 0.3 eV, the lowest energy that is looked at, so no onset is given. A clear window, in which it stays under 1 just above the plasmon, is looked for only where the plasmon lies under 5 eV.", "At 633 nm, by axis, ε is 2.7 + 25i along a, −1.4 + 21i along b and −4.7 + 18i along c.", "The absorption of a small sphere of it in water has no strong, clear peak between 0.5 and 5 eV, but rises to 74 μm² per μm³ by 5 eV. The sphere's plasmon needs ε₁ near −3.5 and a small ε₂.", "From 1.07 eV to 2.35 eV, ε₁ is negative for one polarisation and positive for another, and that is the widest of several such stretches. But to count as hyperbolic it has to be larger in size than ε₂ in both, and no such range is 0.05 eV wide. Within that stretch it comes nearest at 1.43 eV, where ε is 8.3 + 25i along a, −2.3 + 34i along b and −9.5 + 28i along c."]}, "run_times": {"this_property": ["r²SCAN single point with independent-particle optics (9 atoms, 324 k-points, 151 bands, k·p interpolation between the k-points): 2.8 min on 4 vCPUs (AMD EPYC)."]}}